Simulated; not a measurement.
{"formula": "RbH", "space_group": "Fm-3m", "property": "point defect", "of": {"defect": "H vacancy"}, "method": {"name": "r²SCAN+rVV10 supercell at one k-point, searched from several starting structures in PBEsol, corrected for its size, and set against HSE06's band edges", "program": "VASP 6.6.1, with our DFT code for the band edges and the permittivity, and pydefect 0.10.1 for the correction", "known_error": "Seven anion vacancies' levels were 0.6 eV from measured ones on average; formation energies were 0.5 eV off for Schottky and Frenkel pairs, nearly all in halides, and a like calculation of neutral oxygen vacancies was 0.8 eV off."}, "notes": ["Charges from +1 to −1 were calculated, in a supercell of 54 atoms whose images lie 12.6 Å apart. There, at one mean-value k-point, away from Γ, VASP relaxed five defect structures with PBEsol, and then, with r²SCAN+rVV10, the best at each charge that the defect held. A relaxation stops, often at its first step in the second functional, once it is predicted to gain under 4 meV more in the first or 8 meV in the second, and that gain is counted. One that runs out of steps may have up to 50 meV left. The size correction (after Kumagai and Oba) uses a static permittivity of 7.2.", "The remaining notes are on the crystal's structure and ground state.", "The gap in r²SCAN+rVV10 is typically 20 to 30% too narrow, by our tests."], "caution": "Some of these results are doubtful; see the notes after them.", "values": {"host_band_gap_eV": 3.9, "stable_charges": [1, 0], "transition_levels": [{"charges": "+1/0", "above_valence_band_eV": 2.4, "below_conduction_band_eV": 1.51}], "formation_energy_with_fermi_level_at_valence_band_top_eV": {"+1": -1.92, "0": 0.48, "-1": 4.39}, "formation_energy_with_fermi_level_in_mid_gap_eV": 0.03, "growth_for_these_energies": {"chemical_potentials_from_elements_at_0_K_eV": {"H": -0.56}, "in_equilibrium_with": ["elemental Rb"]}, "unpaired_electrons": {"+1": 0, "0": 1}, "capture_of_a_carrier": {"charge_before": 0, "captures": "hole", "zero_phonon_line_eV": 2.4, "relaxation_energy_eV": 0.61, "mean_phonon_energy_meV": 77, "huang_rhys_factor": 7.9, "classical_barrier_to_nonradiative_capture_eV": 1.31, "emission_peak_if_radiative_eV": 1.79, "emission_width_at_300_K_eV": 0.54}}, "structure": {"cell": {"a": 5.948}, "sites": [["Rb", "4a", 0, 0, 0], ["H", "4b", 0.5, 0.5, 0.5]], "relaxed_in": "r²SCAN+rVV10", "starting_structure": "a measured one, of the deuterated compound, from the Crystallography Open Database"}, "ground_state": {"method": "r²SCAN+rVV10", "program": "our DFT code", "energy_above_hull_meV_per_atom": 0, "magnetic_order": "none"}, "notes_on_the_results": {"notes": ["Aligned by the mean electrostatic potential, HSE06's valence-band top lies 0.43 eV below r²SCAN+rVV10's, and its conduction-band bottom 0.26 eV above r²SCAN+rVV10's, whose gap is 3.22 eV with the supercell's settings. Unless it is said below, a deep level stays put while those edges move, so its depth changes by that edge's shift.", "No negative state was found to be stable in the gap (though the crossing (0/−1) lies only 0.01 eV inside the conduction band).", "At a charge of +1, its 6 nearest Rb (at first 2.97 Å away) move about 0.2 Å outwards. At a charge of 0, with one unpaired electron and 89% of the atoms' spin on six Rb, its 6 nearest Rb (at first 2.97 Å away) move about 0.1 Å outwards.", "By these energies the crystal can't form from H₂ at 1000 K and 1 bar (−0.71 eV for H), so the growth that needs the least of that gas is taken, whether or not it is the best.", "At a charge of 0 the defect can capture a hole from the valence-band top, which frees 2.40 eV. The atoms then move, by 2.5 amu^½ Å in mass-weighted distance, and give 0.61 eV to phonons, so the emission peaks at 1.79 eV. Of that relaxation, 0.41 eV is the correction for the cell's size, mostly for the ions' polarisation beyond it. The motion and its forces are only those within the cell. By the forces that set off that motion, the phonons' mean energy is 77 meV, and so the Huang–Rhys factor is 7.9. That makes the band 0.51 eV wide at half its height in the cold, and 0.54 eV at 300 K. The two states' parabolas cross 1.3 eV up, which is the classical barrier to capture without light. Any error in HSE06's gap passes into these energies. Stiff modes rule the phonons' mean energy, so the Huang–Rhys factor is a lower bound. The hole is taken from its band's edge, though by this method it first traps itself in this crystal, by 0.61 eV, which would lower the zero-phonon line by as much. In our tests in GaN, this method's emission peaks were 0.15 to 0.9 eV too low.", "With the Fermi level less than 1.92 eV above the valence-band top its energy is below zero, so it would form until it had pushed the Fermi level back.", "HSE06 often makes so wide a gap too narrow, by a few tenths of an eV or, in the widest, by over 2 eV, so levels may lie further from one edge or both than is given, and one just inside the true gap may be missed. The edges' error also passes into the formation energies of charged states, and of those with a shallow or localised carrier.", "The remaining notes are on the crystal's structure and ground state.", "Learned potentials relaxed some other structures of this formula and put them higher, and DFT didn't calculate them, so one may still be lower."]}, "run_times": {"this_property": ["Our DFT code, r²SCAN single point, 2 runs (2 atoms): 3 s (6×6×6 k-mesh) and 4 s (9×9×9 k-mesh) on 4 vCPUs (AMD EPYC).", "Our DFT code, r²SCAN single point with band energies, 2 runs (2 atoms, 6×6×6 k-mesh): 4 s (bands at 47 k-points) and 4 s (bands at 3 k-points) on 4 vCPUs.", "Our DFT code, HSE06 single point with band energies (2 atoms, 5×5×5 k-mesh, bands at 1 k-point): 5 s on 16 vCPUs (AMD EPYC).", "Our DFT code, r²SCAN single point with band energies (2 atoms, 7×7×7 k-mesh, bands at 4 k-points): 4 s on 4 vCPUs (AMD EPYC).", "Our DFT code, r²SCAN DFPT Γ-point phonons, permittivity and Born charges with their ground state (2 atoms, 6×6×6 k-mesh, further k-points of its own for the field's response): 8 s on 4 vCPUs (AMD EPYC).", "pydefect, finite-size charge corrections, 7 runs: 2 to 3 s each on 4 vCPUs, summing to 16 s.", "Its runs, timed or not, include those on the perfect crystal, and any on an element, but not those behind its hull of competing phases."]}}